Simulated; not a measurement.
{"formula": "LaAuOS", "space_group": "P2_1", "property": "Bader charges", "method": {"name": "r²SCAN, with Bader's analysis of the density", "program": "our DFT code", "known_error": "In our tests on over 100 crystals, our DFT code's and VASP's mean charges of an element differed by 0.01 e in the median, and by about 0.3 e at most, in perchlorates, where our DFT code's match a calculation with all the electrons."}, "notes": ["Sites are numbered by element in the order of the structure's list, and are given only where an element's atoms differ by 0.05 e or more.", "A Bader charge is not an oxidation state: in a salt it's usually smaller, and in an alloy it also counts how the atoms share the space.", "Our own script averages the atoms' charges, and gives any maximum of the density on a bond between two like atoms of a non-metal or metalloid to those atoms.", "The values leave out spin–orbit coupling.", "The remaining notes are on the crystal's structure and ground state.", "In our tests on compounds of Rh, Ir, Pd, Pt or Au with oxygen or a halogen, the gap in r²SCAN was typically 30 to 50% narrower than HSE06's, which may itself be too wide."], "values": {"mean_charges_e": {"La": 2.07, "Au": 0.04, "O": -1.36, "S": -0.75}, "charges_of_unlike_sites_e": {"Au1": 0.16, "Au2": -0.07}, "mean_basin_volumes_Å3": {"La": 20.3, "Au": 32.5, "O": 14.8, "S": 28.4}}, "structure": {"cell": {"a": 5.921, "b": 5.921, "c": 11.137, "beta": 96.64}, "sites": [["La", "2a", 0.0203, -0.0028, 0.1068], ["La", "2a", 0.4769, 0, 0.8933], ["Au", "2a", 0.1994, 0.3157, 0.4915], ["Au", "2a", 0.5, 0.0612, 0.2907], ["O", "2a", 0.2496, 0.7458, 0.0003], ["O", "2a", 0.2498, 0.2458, 0.997], ["S", "2a", 0.2159, 0.3399, 0.2877], ["S", "2a", 0.2206, 0.2874, 0.6978]], "relaxed_in": "r²SCAN", "starting_structure": "a calculated one from the Open Quantum Materials Database"}, "ground_state": {"method": "r²SCAN", "program": "our DFT code", "energy_above_hull_meV_per_atom": 87, "magnetic_order": "none"}, "notes_on_the_results": {"notes": ["The remaining notes are on the crystal's structure and ground state.", "The crystal lies 87 meV per atom above another structure of this formula, one from OQMD in space group Cmme."]}, "run_times": {"this_property": ["Our DFT code, r²SCAN single point with Bader charges (16 atoms, 120 k-points): 23 s on 16 vCPUs (AMD EPYC)."]}}